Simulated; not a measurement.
{"case": "In in place of Ge or Si at the interface of Ge on Si(001)", "method": "The results below are calculated by density functional theory, and not measured. Each follows the name of its functional. The learned potential PET-MAD relaxed 135 starting structures. From its lowest and displacements of the best, r²SCAN in our DFT code (PAW, 500 eV, Gaussian smearing of 0.1 eV) relaxed 20 to 0.02 eV/Å on a shifted 3×3 k-mesh, and gave the listed sites' values on 7×7. The cell keeps the clean superlattice's size. HSE06, also in our DFT code, ran on the whole cell at r²SCAN's structures. Its value is its difference from r²SCAN on 3×3, added to r²SCAN's. Taking that on 2×2 instead moves the energies and shifts that are given by up to 0.01 eV. Band edges are the bulk crystal's in the same functional, placed in the cell by the potential at its atoms. For the lower density, only each region's lowest site, and any undistorted rival of a distorted one, were relaxed again by r²SCAN in a wider cell, with spin where they had it and values on 4×4. The meshes leave a change of under about 0.03 eV between the densities unresolved. A site has spin only where a moment is given. Nothing has spin–orbit coupling.", "check_against_measurements": "Eight partition energies, of B, P and As between Si or Ge and SiGe and of Be and Zn at junctions on GaAs and InP, were compared with values worked out from measured concentrations, after scaling to the measured alloy where that differed. r²SCAN had the preferred side right in all eight and missed them by 0.05 eV (root mean square), and HSE06 by 0.07 eV, against 0.12 eV for guessing no preference. Arsenic was tested only against Ge, and the values on Si are means over two ordered alloys, of which that with 25% Ge gave P no preference. No measurement tested the segregation energies to the interface itself, the shifts, the offsets, any interstitial, any other dopant or host, or any other sort of junction.", "numerical_checks": "In 13 cases at such junctions, r²SCAN single points in VASP came within 0.02 eV of our DFT code's for one segregation energy each and any shift, and a finer k-mesh moved those by up to 0.02 eV. A longer search found no lower site for that energy. In eight more, with Li, Na, Cu, Br, Tl, Pb, Sc and Cd, r²SCAN in VASP came within 0.03 eV.", "limits": "This is one ordered interface at 0 K, with one dopant atom in each cell. It has no steps, dislocations, vacancies, clusters or second phases, which can dominate a real sample, and nothing tests whether so much of the dopant would dissolve.", "interface": "Calculated figures here are r²SCAN's, unless another method is named. The cell is a coherent (001) superlattice of 27 Å of Si and 29 Å of Ge, in the diamond structure, at r²SCAN's lattice constant of Si (a = 5.444 Å). The Ge is compressed by 4.1% in the plane. In r²SCAN the clean cell has a gap of only 0.17 eV on a k-mesh through Γ, so a small shift of the bands can move charge between the layers. The atoms and the period were relaxed in r²SCAN from the ideal lattice's sites. No intermixed or stepped interface was tried, and there are no dislocations.", "definitions": "The segregation energy is that of the cell with In on the lowest site found at the interface, less that with it on the lowest found in one side's interior, both in place of Ge or Si. It is negative where the dopant prefers the interface, which reaches from about 3.6 Å under the boundary to 2.9 Å over it. The boundary is the height at which Si, below, meets Ge. The energies in sites count from that lowest site at the interface. Every cell is neutral and has one dopant, so in an interior too the dopants form a sheet. Its carriers can pass to the other side, 1 to 2 nm away, so that reference isn't a bulk crystal's at a set Fermi level. The shift is the rise that the dopant gives to the bands of Ge against those of Si, from the electrostatic potential at each side's deep atoms, followed along its slope to the boundary. Only one of the cell's two interfaces is doped. An offset is the edge of Ge less that of Si. In was also tried as an interstitial, with DFT only where the potential put that near the lowest. Sites that replace different atoms are compared at the chemical potentials that the crystals Si and Ge set.", "dopant_density_in_1e14_per_cm2": 1.69, "segregation_energy_eV": {"from the interior of Si": {"r2SCAN": -0.53, "HSE06": -0.58}, "from the interior of Ge": {"r2SCAN": 0.08, "HSE06": 0.07}}, "band_offset_shift_eV": {"r2SCAN": null, "HSE06": null}, "lowest_site_at_the_interface": {"relaxed_in": "r2SCAN", "place": "the second atomic layer of Ge", "sort": "in place of Ge", "height_over_the_boundary_A": 2.2, "neighbours": "4 Ge at 2.53 to 2.56 Å", "replaces_atom": 85}, "partition_energy_eV": {"inside Ge less inside Si": {"r2SCAN": -0.61, "HSE06": -0.65}}, "band_offsets_eV": {"r2SCAN": {"clean": {"valence": 0.81, "conduction": 0.32}}, "HSE06": {"clean": {"valence": 0.87, "conduction": 0.27}}}, "at_a_lower_density_in_r2SCAN": {"dopant_density_in_1e14_per_cm2": 0.84, "segregation_energy_eV": {"from the interior of Si": -0.44, "from the interior of Ge": 0.1}, "band_offset_shift_eV": null, "neighbours_at_the_interface": "4 Ge at 2.53 to 2.54 Å"}, "sites": [{"relaxed_in": "r2SCAN", "place": "the interior of Si", "sort": "in place of Si", "height_over_the_boundary_A": -14.3, "neighbours": "4 Si at 2.52 to 2.53 Å", "replaces_atom": 37, "counts_as_the_interface": false, "energy_eV": {"r2SCAN": 0.53, "HSE06": 0.58}}, {"relaxed_in": "r2SCAN", "place": "the sixth atomic layer of Si", "sort": "in place of Si", "height_over_the_boundary_A": -7.5, "neighbours": "4 Si at 2.52 to 2.53 Å", "replaces_atom": 57, "counts_as_the_interface": false, "energy_eV": {"r2SCAN": 0.51}}, {"relaxed_in": "r2SCAN", "place": "the third atomic layer of Si", "sort": "in place of Si", "height_over_the_boundary_A": -3.4, "neighbours": "4 Si at 2.51 to 2.53 Å", "replaces_atom": 69, "counts_as_the_interface": true, "energy_eV": {"r2SCAN": 0.43}, "band_offset_shift_eV": {"r2SCAN": null}}, {"relaxed_in": "r2SCAN", "place": "the second atomic layer of Si", "sort": "in place of Si", "height_over_the_boundary_A": -2.1, "neighbours": "4 Si at 2.51 to 2.53 Å", "replaces_atom": 73, "counts_as_the_interface": true, "energy_eV": {"r2SCAN": 0.41}, "band_offset_shift_eV": {"r2SCAN": null}}, {"relaxed_in": "r2SCAN", "place": "the first atomic layer of Si", "sort": "in place of Si", "height_over_the_boundary_A": -0.7, "neighbours": "2 Si at 2.49 Å and 2 Ge at 2.59 Å", "replaces_atom": 77, "counts_as_the_interface": true, "energy_eV": {"r2SCAN": 0.23}, "band_offset_shift_eV": {"r2SCAN": null}}, {"relaxed_in": "r2SCAN", "place": "the first atomic layer of Ge", "sort": "in place of Ge", "height_over_the_boundary_A": 0.7, "neighbours": "2 Si at 2.49 Å and 2 Ge at 2.59 Å", "replaces_atom": 81, "counts_as_the_interface": true, "energy_eV": {"r2SCAN": 0.2}, "band_offset_shift_eV": {"r2SCAN": null}}, {"relaxed_in": "r2SCAN", "place": "the second atomic layer of Ge", "sort": "in place of Ge", "height_over_the_boundary_A": 2.2, "neighbours": "4 Ge at 2.53 to 2.56 Å", "replaces_atom": 85, "counts_as_the_interface": true, "energy_eV": {"r2SCAN": 0.0, "HSE06": 0.0}, "band_offset_shift_eV": {"r2SCAN": null, "HSE06": null}}, {"relaxed_in": "r2SCAN", "place": "the interior of Ge", "sort": "in place of Ge", "height_over_the_boundary_A": 13.8, "neighbours": "4 Ge at 2.54 Å", "replaces_atom": 117, "counts_as_the_interface": false, "energy_eV": {"r2SCAN": -0.08, "HSE06": -0.07}}], "change_in_an_electrons_potential_energy": {"about": "In r²SCAN, with the dopant on that lowest site: the median over the other atoms in slices of 4 Å, against the deep atoms of Si.", "height_over_the_boundary_A": [-26, -22, -18, -14, -10, -6, -2, 2, 7, 10, 14, 18, 22, 25, 28], "eV": [-0.07, -0.05, -0.03, 0.0, 0.02, 0.04, 0.06, 0.01, -0.04, -0.1, -0.11, -0.11, -0.1, -0.09, -0.08]}, "why_null": ["For r²SCAN's shift, HSE06's shift, the lower density's shift and a shift in sites: the doped cell has a partly filled band or bent bands, so that the shift depends on where it's read."], "structures": {"about": "Cartesian positions in Å, both relaxed in r²SCAN. The doped one has the lowest site at the interface, and began from PET-MAD's relaxed structure. Atoms count from 1.", "cell": [[7.6995, 0.0, 0.0], [0.0, 7.6995, 0.0], [0.0, 0.0, 56.3538]], "boundary_z": 27.24, "clean": ["Si -0.001 0.001 0.698", "Si -0.001 3.850 0.698", "Si 3.849 0.000 0.698", "Si 3.849 3.850 0.699", "Si 1.924 0.000 2.054", "Si 1.924 3.850 2.054", "Si 5.774 0.000 2.054", "Si 5.774 3.850 2.054", "Si 1.924 1.925 3.415", "Si 1.924 5.775 3.416", "Si 5.774 1.925 3.415", "Si 5.774 5.775 3.416", "Si -0.001 1.925 4.776", "Si -0.001 5.775 4.776", "Si 3.849 1.925 4.776", "Si 3.849 5.775 4.776", "Si -0.001 0.000 6.136", "Si -0.001 3.850 6.136", "Si 3.849 0.000 6.137", "Si 3.849 3.850 6.136", "Si 1.924 0.000 7.497", "Si 1.924 3.850 7.497", "Si 5.774 0.001 7.497", "Si 5.774 3.850 7.497", "Si 1.924 1.925 8.858", "Si 1.924 5.775 8.857", "Si 5.774 1.926 8.857", "Si 5.774 5.775 8.857", "Si -0.001 1.925 10.218", "Si -0.001 5.775 10.218", "Si 3.849 1.925 10.218", "Si 3.849 5.775 10.218", "Si -0.001 0.000 11.578", "Si -0.001 3.850 11.578", "Si 3.849 0.000 11.578", "Si 3.849 3.850 11.578", "Si 1.924 0.000 12.939", "Si 1.924 3.850 12.939", "Si 5.774 0.000 12.939", "Si 5.774 3.850 12.939", "Si 1.924 1.925 14.299", "Si 1.924 5.775 14.299", "Si 5.774 1.925 14.299", "Si 5.774 5.775 14.299", "Si -0.001 1.925 15.660", "Si -0.001 5.774 15.660", "Si 3.849 1.925 15.660", "Si 3.849 5.775 15.660", "Si -0.001 0.000 17.020", "Si -0.001 3.850 17.020", "Si 3.849 0.000 17.020", "Si 3.849 3.850 17.020", "Si 1.924 0.000 18.381", "Si 1.924 3.850 18.381", "Si 5.774 0.000 18.381", "Si 5.774 3.850 18.381", "Si 1.925 1.925 19.741", "Si 1.924 5.775 19.741", "Si 5.774 1.925 19.741", "Si 5.774 5.775 19.741", "Si 0.000 1.924 21.102", "Si -0.001 5.774 21.102", "Si 3.850 1.924 21.102", "Si 3.849 5.774 21.101", "Si -0.001 -0.001 22.462", "Si -0.001 3.849 22.462", "Si 3.849 -0.001 22.462", "Si 3.849 3.849 22.462", "Si 1.924 -0.001 23.822", "Si 1.924 3.849 23.823", "Si 5.773 0.000 23.822", "Si 5.774 3.849 23.823", "Si 1.924 1.924 25.184", "Si 1.925 5.774 25.184", "Si 5.774 1.924 25.184", "Si 5.774 5.774 25.184", "Si -0.001 1.924 26.540", "Si 0.000 5.774 26.540", "Si 3.849 1.924 26.540", "Si 3.849 5.774 26.540", "Ge -0.002 -0.001 27.943", "Ge -0.001 3.849 27.943", "Ge 3.848 -0.001 27.943", "Ge 3.849 3.849 27.943", "Ge 1.923 0.000 29.405", "Ge 1.924 3.849 29.405", "Ge 5.773 -0.001 29.405", "Ge 5.774 3.850 29.404", "Ge 1.925 1.925 30.861", "Ge 1.925 5.774 30.861", "Ge 5.775 1.925 30.861", "Ge 5.775 5.774 30.861", "Ge 0.000 1.925 32.319", "Ge 0.000 5.775 32.319", "Ge 3.850 1.925 32.318", "Ge 3.850 5.774 32.319", "Ge -0.001 0.000 33.777", "Ge -0.001 3.850 33.777", "Ge 3.849 0.000 33.776", "Ge 3.848 3.849 33.777", "Ge 1.924 0.001 35.235", "Ge 1.924 3.850 35.235", "Ge 5.774 0.000 35.235", "Ge 5.774 3.850 35.235", "Ge 1.925 1.925 36.694", "Ge 1.924 5.775 36.692", "Ge 5.775 1.925 36.693", "Ge 5.774 5.775 36.693", "Ge 0.000 1.924 38.151", "Ge -0.001 5.775 38.151", "Ge 3.850 1.926 38.151", "Ge 3.849 5.775 38.151", "Ge 0.000 0.000 39.610", "Ge -0.001 3.850 39.609", "Ge 3.849 0.001 39.609", "Ge 3.849 3.851 39.609", "Ge 1.925 0.001 41.067", "Ge 1.924 3.851 41.067", "Ge 5.774 0.000 41.067", "Ge 5.774 3.850 41.067", "Ge 1.924 1.926 42.525", "Ge 1.924 5.775 42.525", "Ge 5.774 1.925 42.525", "Ge 5.774 5.774 42.526", "Ge -0.001 1.926 43.983", "Ge -0.001 5.775 43.983", "Ge 3.849 1.925 43.983", "Ge 3.849 5.775 43.983", "Ge 0.000 0.001 45.441", "Ge 0.000 3.850 45.441", "Ge 3.850 0.000 45.441", "Ge 3.850 3.850 45.442", "Ge 1.925 0.000 46.899", "Ge 1.925 3.849 46.899", "Ge 5.775 0.001 46.899", "Ge 5.775 3.851 46.900", "Ge 1.924 1.925 48.357", "Ge 1.924 5.774 48.357", "Ge 5.773 1.926 48.357", "Ge 5.774 5.776 48.357", "Ge -0.001 1.925 49.815", "Ge 0.000 5.775 49.816", "Ge 3.849 1.925 49.816", "Ge 3.849 5.775 49.815", "Ge 0.000 0.001 51.274", "Ge 0.000 3.850 51.273", "Ge 3.850 0.000 51.273", "Ge 3.850 3.851 51.273", "Ge 1.925 0.001 52.732", "Ge 1.925 3.850 52.731", "Ge 5.775 0.000 52.731", "Ge 5.775 3.850 52.731", "Ge 1.924 1.926 54.187", "Ge 1.924 5.775 54.187", "Ge 5.774 1.925 54.187", "Ge 5.774 5.775 54.187", "Ge -0.001 1.925 55.649", "Ge -0.001 5.775 55.649", "Ge 3.849 1.925 55.649", "Ge 3.849 5.775 55.649"], "doped": ["Si 0.006 0.007 0.642", "Si 0.006 3.856 0.643", "Si 3.856 0.006 0.642", "Si 3.856 3.856 0.643", "Si 1.931 0.006 1.994", "Si 1.931 3.856 1.994", "Si 5.780 0.006 1.994", "Si 5.780 3.856 1.994", "Si 1.930 1.931 3.352", "Si 1.930 5.781 3.352", "Si 5.780 1.931 3.352", "Si 5.780 5.781 3.352", "Si 0.005 1.931 4.709", "Si 0.005 5.781 4.709", "Si 3.855 1.931 4.709", "Si 3.855 5.781 4.709", "Si 0.005 0.007 6.065", "Si 0.005 3.856 6.065", "Si 3.855 0.007 6.065", "Si 3.855 3.856 6.065", "Si 1.930 0.007 7.421", "Si 1.930 3.857 7.422", "Si 5.780 0.007 7.422", "Si 5.780 3.857 7.422", "Si 1.930 1.931 8.778", "Si 1.930 5.782 8.778", "Si 5.780 1.932 8.779", "Si 5.780 5.782 8.779", "Si 0.005 1.932 10.135", "Si 0.005 5.782 10.135", "Si 3.854 1.932 10.135", "Si 3.854 5.782 10.135", "Si 0.005 0.007 11.492", "Si 0.005 3.857 11.491", "Si 3.854 0.007 11.492", "Si 3.854 3.857 11.491", "Si 1.930 0.008 12.850", "Si 1.930 3.857 12.848", "Si 5.780 0.008 12.848", "Si 5.780 3.857 12.846", "Si 1.930 1.933 14.206", "Si 1.930 5.782 14.206", "Si 5.780 1.934 14.203", "Si 5.780 5.781 14.203", "Si 0.004 1.934 15.561", "Si 0.004 5.781 15.561", "Si 3.856 1.934 15.561", "Si 3.856 5.781 15.561", "Si 0.002 0.008 16.915", "Si 0.004 3.858 16.921", "Si 3.858 0.008 16.915", "Si 3.856 3.858 16.921", "Si 1.930 0.008 18.264", "Si 1.930 3.858 18.277", "Si 5.780 0.008 18.276", "Si 5.780 3.858 18.281", "Si 1.930 1.926 19.625", "Si 1.930 5.790 19.625", "Si 5.780 1.931 19.636", "Si 5.780 5.785 19.636", "Si 0.011 1.927 20.987", "Si 0.011 5.790 20.987", "Si 3.849 1.927 20.987", "Si 3.849 5.790 20.987", "Si 0.008 0.009 22.356", "Si 0.020 3.859 22.330", "Si 3.853 0.009 22.356", "Si 3.841 3.858 22.330", "Si 1.931 0.010 23.722", "Si 1.930 3.860 23.711", "Si 5.780 0.009 23.714", "Si 5.780 3.859 23.650", "Si 1.930 1.939 25.081", "Si 1.931 5.780 25.081", "Si 5.780 1.970 25.031", "Si 5.781 5.748 25.031", "Si -0.019 1.949 26.409", "Si -0.019 5.768 26.409", "Si 3.880 1.949 26.409", "Si 3.880 5.768 26.409", "Ge -0.055 0.009 27.756", "Ge 0.002 3.859 27.852", "Ge 3.918 0.009 27.755", "Ge 3.858 3.858 27.853", "In 1.931 0.010 29.318", "Ge 1.930 3.859 29.329", "Ge 5.781 0.008 29.287", "Ge 5.780 3.858 29.325", "Ge 1.930 2.010 30.919", "Ge 1.931 5.708 30.918", "Ge 5.780 1.924 30.778", "Ge 5.780 5.792 30.777", "Ge -0.025 1.964 32.296", "Ge -0.025 5.751 32.296", "Ge 3.886 1.964 32.296", "Ge 3.887 5.751 32.296", "Ge 0.000 0.008 33.732", "Ge -0.040 3.858 33.798", "Ge 3.862 0.008 33.732", "Ge 3.902 3.858 33.798", "Ge 1.931 0.008 35.187", "Ge 1.931 3.857 35.195", "Ge 5.781 0.008 35.203", "Ge 5.780 3.857 35.288", "Ge 1.931 1.930 36.657", "Ge 1.931 5.784 36.657", "Ge 5.781 1.909 36.694", "Ge 5.781 5.805 36.694", "Ge 0.016 1.924 38.130", "Ge 0.016 5.790 38.130", "Ge 3.846 1.924 38.129", "Ge 3.846 5.790 38.130", "Ge 0.017 0.007 39.593", "Ge 0.009 3.857 39.576", "Ge 3.846 0.007 39.592", "Ge 3.853 3.857 39.576", "Ge 1.931 0.007 41.056", "Ge 1.931 3.857 41.037", "Ge 5.781 0.007 41.035", "Ge 5.781 3.857 41.031", "Ge 1.931 1.937 42.499", "Ge 1.931 5.777 42.499", "Ge 5.781 1.933 42.490", "Ge 5.781 5.780 42.490", "Ge 0.004 1.934 43.951", "Ge 0.004 5.780 43.951", "Ge 3.859 1.933 43.951", "Ge 3.859 5.779 43.951", "Ge 0.006 0.007 45.404", "Ge 0.004 3.857 45.408", "Ge 3.857 0.007 45.404", "Ge 3.858 3.856 45.408", "Ge 1.931 0.007 46.860", "Ge 1.931 3.856 46.862", "Ge 5.781 0.007 46.862", "Ge 5.781 3.856 46.866", "Ge 1.931 1.931 48.317", "Ge 1.931 5.781 48.317", "Ge 5.781 1.930 48.319", "Ge 5.781 5.782 48.319", "Ge 0.007 1.931 49.774", "Ge 0.007 5.781 49.774", "Ge 3.855 1.931 49.774", "Ge 3.855 5.782 49.774", "Ge 0.007 0.006 51.230", "Ge 0.006 3.856 51.229", "Ge 3.856 0.007 51.230", "Ge 3.856 3.856 51.229", "Ge 1.931 0.007 52.686", "Ge 1.931 3.856 52.685", "Ge 5.781 0.006 52.685", "Ge 5.781 3.856 52.685", "Ge 1.931 1.932 54.138", "Ge 1.931 5.781 54.138", "Ge 5.781 1.931 54.138", "Ge 5.781 5.781 54.138", "Ge 0.006 1.932 55.597", "Ge 0.006 5.781 55.597", "Ge 3.856 1.931 55.597", "Ge 3.856 5.781 55.597"]}, "run_times": ["r²SCAN relaxation in our DFT code, 21 runs (160 atoms): 106 to 446 s each on 16 vCPUs (AMD EPYC).", "search of the dopant's sites with the learned potential PET-MAD (160 atoms): 238 s on 16 vCPUs (Intel Xeon).", "r²SCAN single point in our DFT code, 18 runs (2 to 160 atoms): 4 to 567 s each on 16 vCPUs (AMD EPYC).", "r²SCAN single point in our DFT code, 13 runs (160 to 320 atoms): 180 to 724 s each on 32 vCPUs (AMD EPYC).", "HSE06 single point in our DFT code, 8 runs (160 atoms): 83 to 328 s each on 32 vCPUs (AMD EPYC).", "HSE06 single point in our DFT code, 2 runs (2 atoms): 7 to 8 s each on 16 vCPUs (AMD EPYC).", "r²SCAN relaxation in our DFT code, 4 runs (320 atoms): 99 to 522 s each on 32 vCPUs (AMD EPYC).", "r²SCAN band edges of a bulk crystal in our DFT code, 4 runs (2 atoms): 4 to 6 s each on 16 vCPUs (AMD EPYC).", "HSE06 band edges of a bulk crystal in our DFT code, 2 runs (2 atoms): 6 to 8 s each on 16 vCPUs (AMD EPYC)."]}